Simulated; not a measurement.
{"formula": "Cu8SiS6", "space_group": "Pmn2_1", "property": "Bader charges", "method": {"name": "r²SCAN, with Bader's analysis of the density", "program": "our DFT code", "known_error": "In our tests on over 100 crystals, our DFT code's and VASP's mean charges of an element differed by 0.01 e in the median, and by about 0.3 e at most, in perchlorates, where our DFT code's match a calculation with all the electrons."}, "notes": ["Sites are numbered by element in the order of the structure's list, and are given only where an element's atoms differ by 0.05 e or more.", "A Bader charge is not an oxidation state: in a salt it's usually smaller, and in an alloy it also counts how the atoms share the space.", "Our own script averages the atoms' charges, and gives any maximum of the density on a bond between two like atoms of a non-metal or metalloid to those atoms.", "The remaining notes are on the crystal's structure and ground state.", "r²SCAN puts Cu's and Ag's filled d levels too high, so such a compound's gap is typically 0.6 to 1.1 eV too narrow, and can close."], "values": {"mean_charges_e": {"Cu": 0.46, "Si": 2.71, "S": -1.07}, "charges_of_unlike_sites_e": {"Cu1": 0.51, "Cu2": 0.4, "Cu3": 0.45, "Cu4": 0.47, "Cu5": 0.48, "S1": -0.86, "S2": -1.17, "S3": -0.84, "S4": -1.16, "S5": -1.19}, "mean_basin_volumes_Å3": {"Cu": 12.7, "Si": 5.3, "S": 20.7}}, "structure": {"cell": {"a": 6.986, "b": 6.867, "c": 9.635}, "sites": [["Cu", "2a", 0, 0.1024, 0], ["Cu", "2a", 0, 0.2361, 0.4496], ["Cu", "4b", 0.2069, 0.0246, 0.2261], ["Cu", "4b", 0.2084, 0.614, 0.8234], ["Cu", "4b", 0.2099, 0.6523, 0.1215], ["Si", "2a", 0, 0.7513, 0.4783], ["S", "2a", 0, 0.2813, 0.2159], ["S", "2a", 0, 0.5067, 0.6147], ["S", "2a", 0, 0.7691, 0.9703], ["S", "2a", 0, 0.9954, 0.6099], ["S", "4b", 0.2463, 0.2541, 0.8596]], "relaxed_in": "r²SCAN", "starting_structure": "a calculated one from the Materials Project"}, "ground_state": {"method": "r²SCAN", "program": "our DFT code", "energy_above_hull_meV_per_atom": 48, "magnetic_order": "none"}, "run_times": {"this_property": ["Our DFT code, r²SCAN single point with Bader charges (30 atoms, 96 k-points): 46 s on 16 vCPUs (AMD EPYC)."]}}